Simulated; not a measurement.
{"material": "amorphous Al₇₇P₁₅La₈ oxide", "family": "silicate glasses and oxynitrides", "design": {"base": "Al", "second": "P", "second_percent": 15, "third": "La", "third_percent": 8, "fourth": null, "fourth_percent": 0, "nitrogen": 0}, "nominal_atomic_percent": {"Al": 29.06, "La": 3.02, "O": 62.26, "P": 5.66}, "method": "One cell of this glass, which learned potentials quenched from the melt and DFT then relaxed. One cell's values scatter about the glass's. Springs kept the hot anions from pairing. So fast a quench leaves more disorder than a real glass has, and the composition may really crystallise or unmix. VASP then calculated the cells in r²SCAN+rVV10 at one k-point, without spin. A cell counts as relaxed if no force is over 0.15 eV/Å. A learned potential proposes how the ions follow a strain or a field, and directions in which it slides are pinned. That can leave one cell's modulus a fifth too high. The moduli are Voigt's averages, an upper bound. Neighbours are counted within 1.32 times the cation's usual distance to its three nearest anions, and their means are over the cations. The mean bond length averages each kind of bond's median. The formation energy is from the elements' crystals and molecules, whose runs had their own cutoff and k-meshes, with no correction. The electrons' responses are plain r²SCAN's. The spectrum is of independent electrons on a finer mesh, with the empty bands raised by HSE06's shift. Tauc's line is fitted where α is 30,000 to 200,000 per cm, and no gap is given where it ends well below the cells' lowest transitions. The index is at 633 nm, from ε∞ in a finite field, with that spectrum's dispersion.", "check_against_measurements": {"summary": "Against measurements on dense films and bulk glasses of oxides and oxynitrides, this method's mean error, and its root-mean-square error in a change, were: density 1% low and 5% (45 cases); Young's modulus 18% low and 21% (29 cases); index 1% high and 3% (34 cases); dielectric constant κ 3% low and 37% (76 cases); Tauc gap 13% low and 23% (31 cases, and 1 with no value). Over amorphous materials of all sorts, they were 1% high and 2% for 50 bond lengths, and 1% high and 13% for 53 coordination numbers. No formation energy or thermal conductivity was compared.", "properties": {"density": {"bar": "met", "least_change_taken_as_resolved": "12%"}, "Young's modulus": {"bar": "missed, with an error in a change of 21% (23% among films), against a bar of 11% and 64% for predicting no change", "least_change_taken_as_resolved": "26%"}, "refractive index": {"bar": "missed, with an error in a change of 4.1% among films, against a bar of 3.5% and 19% for predicting no change", "least_change_taken_as_resolved": "7%"}, "dielectric constant κ": {"bar": "missed, with an error in a change of 37% (45% among films), against a bar of 15% and 90% for predicting no change", "least_change_taken_as_resolved": "57%"}, "Tauc gap": {"bar": "missed, with an error in a change of 23%, against a bar of 9% and 39% for predicting no change", "least_change_taken_as_resolved": "26%"}, "mean bond length": {"bar": "missed, with an error in a change of 2.7% among films, against a bar of 2% and 22% for predicting no change", "least_change_taken_as_resolved": "4%"}, "mean coordination number": {"bar": "missed, with an error in a change of 13% (15% among films), against a bar of 10% and 69% for predicting no change", "least_change_taken_as_resolved": "17%"}}}, "atoms_in_the_cell": {"Al": 30, "La": 3, "O": 62, "P": 5}, "density_g_per_cm3": 3.411, "youngs_modulus_gpa": 117.121, "mean_coordination": 4.658, "mean_bond_length_angstrom": 1.864, "formation_energy_ev_per_atom": -3.145, "static_dielectric_constant": 9.948, "refractive_index": 1.68, "tauc_gap_ev": 6.336, "bulk_modulus_gpa": 93.266, "shear_modulus_gpa": 45.371, "electronic_dielectric_constant": 2.786, "hse06_gap_between_levels_at_gamma_ev": 5.714, "failures": [], "structure_from_the_learned_potential": {"cubic_cell_side_angstrom": 10.495, "positions_angstrom": {"Al": [[0.819, 4.38, 0.611], [4.54, 6.673, 9.98], [6.02, 2.315, 5.663], [8.697, 4.362, 9.793], [4.994, 10.21, 5.455], [8.668, 1.276, 6.443], [0.164, 8.824, 2.187], [8.589, 4.224, 6.641], [5.682, 4.038, 0.426], [0.907, 10.074, 8.05], [8.16, 9.41, 4.081], [5.151, 6.641, 2.422], [7.505, 6.654, 8.167], [7.184, 4.596, 3.878], [3.284, 1.98, 0.955], [8.979, 9.032, 7.06], [1.964, 9.46, 5.747], [2.831, 9.314, 0.407], [2.722, 10.359, 3.205], [6.652, 0.434, 8.473], [0.412, 1.948, 10.422], [3.459, 0.317, 8.63], [9.051, 0.185, 9.439], [0.535, 1.515, 4.743], [4.573, 2.503, 3.284], [2.022, 6.372, 2.705], [8.172, 0.37, 1.332], [5.707, 8.583, 7.982], [2.141, 7.489, 8.328], [7.46, 6.802, 5.341]], "La": [[0.094, 6.626, 5.477], [4.215, 6.602, 5.783], [1.321, 3.074, 7.576]], "O": [[10.39, 3.167, 1.615], [8.154, 5.189, 5.246], [9.849, 9.415, 8.619], [6.556, 0.131, 2.06], [2.429, 0.079, 7.118], [9.874, 5.545, 0.203], [7.331, 9.227, 7.814], [5.03, 10.032, 8.749], [1.22, 0.002, 4.293], [8.059, 4.894, 8.21], [2.152, 9.123, 9.126], [3.271, 0.519, 10.447], [5.263, 3.449, 6.905], [8.581, 4.297, 2.862], [10.354, 8.006, 0.621], [8.167, 2.007, 2.016], [3.036, 1.555, 2.652], [0.778, 7.54, 3.261], [1.784, 2.733, 4.994], [5.155, 5.67, 0.928], [7.376, 4.013, 0.278], [3.631, 6.759, 3.299], [8.593, 7.178, 9.527], [6.233, 6.099, 3.83], [4.8, 4.121, 9.329], [1.727, 9.629, 1.798], [1.859, 5.57, 1.213], [3.657, 3.955, 3.888], [0.866, 1.119, 8.932], [5.997, 7.208, 9.085], [1.925, 2.9, 0.258], [8.726, 7.267, 6.842], [10.243, 3.435, 9.604], [3.735, 7.869, 0.457], [3.408, 9.571, 4.698], [2.168, 7.667, 6.502], [4.794, 1.358, 4.649], [10.397, 1.57, 6.362], [4.866, 8.729, 6.475], [4.266, 9.777, 2.353], [3.643, 2.136, 8.278], [0.577, 6.851, 8.95], [6.133, 3.243, 4.04], [10.308, 4.507, 6.642], [9.78, 2.29, 3.832], [9.81, 0.702, 0.457], [9.089, 9.741, 2.577], [4.782, 2.862, 1.437], [7.509, 0.006, 10.199], [7.806, 2.742, 6.054], [3.497, 6.476, 8.544], [8.513, 7.757, 4.356], [6.035, 2.076, 8.958], [6.09, 0.748, 6.594], [2.611, 4.743, 6.055], [6.091, 8.115, 2.038], [1.422, 5.047, 3.91], [6.218, 9.458, 4.121], [8.382, 1.149, 8.142], [8.537, 10.221, 5.593], [0.294, 9.187, 6.474], [6.356, 6.619, 6.677]], "P": [[4.975, 2.959, 8.335], [5.726, 9.488, 2.569], [2.379, 4.105, 4.678], [9.196, 2.938, 2.577], [9.992, 6.99, 10.053]]}}, "structure_relaxed_by_dft": {"cubic_cell_side_angstrom": 10.493, "positions_angstrom": {"Al": [[0.818, 4.383, 0.616], [4.541, 6.678, 9.986], [6.017, 2.308, 5.657], [8.696, 4.368, 9.788], [4.996, 10.203, 5.452], [8.661, 1.269, 6.423], [0.164, 8.819, 2.187], [8.58, 4.22, 6.644], [5.681, 4.035, 0.43], [0.901, 10.068, 8.052], [8.157, 9.399, 4.073], [5.15, 6.632, 2.428], [7.504, 6.661, 8.174], [7.182, 4.599, 3.878], [3.278, 1.984, 0.955], [8.979, 9.026, 7.063], [1.962, 9.47, 5.746], [2.822, 9.319, 0.403], [2.722, 10.356, 3.204], [6.662, 0.425, 8.47], [0.404, 1.956, 10.431], [3.466, 0.32, 8.627], [9.077, 0.199, 9.433], [0.533, 1.52, 4.731], [4.569, 2.502, 3.285], [2.022, 6.373, 2.705], [8.175, 0.366, 1.328], [5.702, 8.573, 7.99], [2.146, 7.491, 8.332], [7.468, 6.807, 5.356]], "La": [[0.104, 6.623, 5.482], [4.215, 6.621, 5.773], [1.312, 3.059, 7.564]], "O": [[10.373, 3.16, 1.598], [8.133, 5.186, 5.256], [9.848, 9.399, 8.626], [6.567, 0.106, 2.056], [2.422, 0.091, 7.122], [9.876, 5.543, 0.201], [7.328, 9.212, 7.812], [5.037, 10.033, 8.752], [1.222, 0.004, 4.291], [8.048, 4.896, 8.209], [2.147, 9.126, 9.123], [3.256, 0.525, 10.442], [5.269, 3.443, 6.902], [8.583, 4.291, 2.868], [10.357, 7.998, 0.627], [8.155, 2.002, 2.014], [3.033, 1.554, 2.652], [0.787, 7.545, 3.269], [1.772, 2.743, 4.983], [5.147, 5.668, 0.93], [7.374, 4.021, 0.28], [3.63, 6.757, 3.302], [8.605, 7.18, 9.52], [6.225, 6.099, 3.831], [4.808, 4.112, 9.325], [1.727, 9.626, 1.8], [1.859, 5.577, 1.209], [3.657, 3.953, 3.887], [0.821, 1.114, 8.931], [6.004, 7.208, 9.107], [1.922, 2.905, 0.262], [8.729, 7.258, 6.844], [10.229, 3.431, 9.59], [3.723, 7.873, 0.45], [3.406, 9.567, 4.697], [2.162, 7.672, 6.506], [4.795, 1.349, 4.643], [10.39, 1.571, 6.348], [4.85, 8.739, 6.488], [4.267, 9.781, 2.354], [3.651, 2.136, 8.274], [0.594, 6.85, 8.965], [6.132, 3.243, 4.039], [10.3, 4.506, 6.647], [9.78, 2.283, 3.815], [9.815, 0.699, 0.473], [9.091, 9.729, 2.571], [4.781, 2.859, 1.436], [7.521, 0.019, 10.187], [7.803, 2.738, 6.047], [3.512, 6.485, 8.54], [8.515, 7.75, 4.356], [6.047, 2.071, 8.947], [6.097, 0.744, 6.587], [2.61, 4.75, 6.049], [6.077, 8.104, 2.032], [1.425, 5.049, 3.904], [6.21, 9.444, 4.116], [8.387, 1.127, 8.12], [8.531, 10.211, 5.583], [0.291, 9.196, 6.472], [6.35, 6.645, 6.689]], "P": [[4.984, 2.952, 8.331], [5.721, 9.476, 2.565], [2.381, 4.108, 4.674], [9.188, 2.932, 2.568], [9.996, 6.989, 10.056]]}}, "run_times": ["melt and quench on the learned potential PET-MAD-S 1.6 (with VASP's single points, to correct its pressure), 6 runs (100 to 101 atoms): 6,275 to 7,086 s each on 4 vCPUs (AMD EPYC).", "r²SCAN+rVV10 relaxation in VASP, 6 runs (100 to 101 atoms): 210 to 401 s each on 16 vCPUs (AMD EPYC, Intel Xeon).", "r²SCAN response to a field in VASP, 4 runs (100 to 101 atoms): 543 to 1,427 s each on 16 vCPUs (AMD EPYC, Intel Xeon).", "r²SCAN+rVV10 force constants in VASP, 4 runs (100 to 101 atoms): 455 to 815 s each on 16 vCPUs (AMD EPYC).", "r²SCAN+rVV10 elastic constants in VASP, 6 runs (100 to 101 atoms): 555 to 1,708 s each on 16 vCPUs (AMD EPYC).", "HSE06 levels in VASP, 4 runs (100 to 101 atoms): 138 to 221 s each on 16 vCPUs (AMD EPYC, Intel Xeon).", "r²SCAN optical spectrum in VASP, 4 runs (100 to 101 atoms): 437 to 660 s each on 16 vCPUs (AMD EPYC, Intel Xeon)."]}